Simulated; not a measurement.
{"fragment": "SiO", "formula": "SiO", "covered_by": "O*, 12 in the cell, or 10.7 a nm²", "face": "Mo(110)", "about": "Part of a network of reactions for the thermal atomic layer deposition of Mo on itself. The slab was cut from the crystal at rev-vdW-DF2's lattice (a = 3.149 Å), and is 6.7 Å thick, with its lowest 50% of atoms held. In rev-vdW-DF2's tests of this slab with Cl, CO and an adatom, a finer k-mesh than the energies' moved an energy of adsorption by up to 0.03 eV (1.5%), a wider cell (where the site was the same) by 0.02 eV (0.8%), and more held layers by 0.02 eV (0.9%), where the percentages are of those energies' mean size. ", "method": "Plane-wave PAW DFT in our DFT code. rev-vdW-DF2 made the structures and vibrations, from starts that learned potentials proposed, and r²SCAN+rVV10, optB88-vdW and RPBE are single points on those structures. optB88-vdW is close kin to rev-vdW-DF2, so their agreement shows little. RPBE has no dispersion, so it binds large fragments too weakly, to the slab and to each other. A star marks what is adsorbed. Energies are electronic, with no zero-point energy unless they say so. PET-MAD ran with D3 dispersion. The slab is Mo64, with its lowest 32 atoms held, in a cell of 1.12 nm² by 22.5 Å, with a dipole correction. Its k-mesh is 2×2 shifted for structures and 3×3 for energies, which are extrapolated from a Gaussian smearing of 0.2 eV. Each energy had a search for lower electronic states. rev-vdW-DF2's also tested for a magnet, and the other methods have spin only where it found one. In a bond or a structure the slab's atoms are marked (s) and the layer's (l), and z is from the slab's highest atom under the layer alone. Atoms count as bonded within 1.22 times the sum of their covalent radii plus 0.1 Å, and hollows of different stacking aren't told apart. Wavenumbers are with the slab held still, so by the reduced mass the stretch of a bond to one of its atoms is too low, by up to about half where that atom is much the lighter. The layer is held still too, so the stretch of a heavy atom's bond to one of its light atoms can be several times too low. The layer's copies are spectators, and whatever the equation names is added to them. Every structure has that same count, which stay whole on the slab but are arranged anew, and its energy is taken against the layer alone, as its own search arranged it, which needn't be the lowest way. What is added can squeeze the spectators into the rest of a small cell, which can cost more than on a wide face at this coverage. Only a metal atom that is added, bare or in a complex, may bond to spectators, and not if one of its ligands is their like. Any other bond to one counts as another species, and so as another step. Whether such a layer would form, or last at a process's temperature, isn't tested here.", "the_layer_alone_in_rev-vdW-DF2": {"copies_by_their_bonds": {"O to 3 Mo": 11, "O to 4 Mo": 1}}, "known_errors": ["Against 9 binding energies of H, O and small molecules on Ru, Rh and Ir, derived from measurements, the mean absolute error was 0.33 eV (29% of the mean size) in rev-vdW-DF2, 0.49 (43%) in r²SCAN+rVV10, 0.33 (29%) in optB88-vdW and 0.29 (25%) in RPBE. In rev-vdW-DF2, all of them were too strong. RPBE's error is mostly that of NH₃ and two alkanes, which it binds too weakly or not at all. In rev-vdW-DF2, 7 differences between them of over 0.2 eV (0.61 on average) were 25% off, and 100% had the right sign. So rev-vdW-DF2 missed our pass mark (0.2 eV and 25%, with differences under 50% off and 85% right in sign). Trends between faces are barely tested. No measured case had a halogen, a precursor or a large ligand, or was on Mo or a compound.", "No measured case had B, Si, P, a bare cluster or a C–C scission, and the error in an energy of formation grows with each atom.", "That check is of clean faces. Among spectators only two values were checked, water's binding among O on Ru and CO's barrier to burning among O on Rh (with 0.44 of a layer, against the measured 0.5), and the mean absolute error was 0.18 eV (20% of the mean size) in rev-vdW-DF2, 0.33 (37%) in r²SCAN+rVV10, 0.18 (21%) in optB88-vdW and 0.27 (30%) in RPBE. These are too few for a pass.", "A lower arrangement may exist. A fragment that is no step's reactant has seldom had such a start.", "Of 161 random states and tops on covered faces, a search twice as long from another seed found one lower by over 0.1 eV for 29 (18%), by 1.12 eV at most, and only a higher one for 25. It found one for 1 of the 2 that had none.", "In 14 random cases with no spin in the narrower cells, VASP's r²SCAN+rVV10 gave the saddles' heights over their two ends within 0.008 eV of this program's on average (1.0% of their mean size), and 0.04 eV at worst."], "search": "The learned potential PET-MAD relaxed 56 starts, and then 32 changes to the lowest. Some were set aside, as it bonded to a spectator (11 starts). Another learned potential relaxed the lowest again. DFT relaxed 5 of the proposed structures.", "reaction": "SiO(g) → SiO*", "its_energy_eV": {"covered": {"rev-vdW-DF2": -2.77, "r²SCAN+rVV10": -3.17, "optB88-vdW": -2.65, "RPBE": -1.97, "range": "1.20 eV, 45% of their mean size (0.52 eV without RPBE)", "signs": "agree"}, "clean": {"rev-vdW-DF2": -3.34, "r²SCAN+rVV10": -3.79, "optB88-vdW": -3.25, "RPBE": -2.7}}, "rise_from_the_clean_face_eV": {"rev-vdW-DF2": 0.57, "r²SCAN+rVV10": 0.63, "optB88-vdW": 0.6, "RPBE": 0.73, "range": "0.16 eV, 25% of their mean size (0.06 eV without RPBE)", "signs": "agree"}, "in_rev-vdW-DF2": {"bonded": "O to 3 Mo; Si to 4 Mo", "bonded_on_the_clean_face": "O to 2 Mo; Si to 4 Mo", "bonds_to_the_slab_Å": {"O1–Mo(s)": [2.09, 2.14, 2.49], "Si2–Mo(s)": [2.65, 2.7, 2.76, 3.18]}, "own_bonds_Å": {"O1–Si2": 1.75}, "bader_charge_e": -0.58, "bader_charges_e": {"O1": -1.31, "Si2": 0.73}, "work_function_eV": {"the_layer_alone": 5.94, "with_it": 5.98}, "wavenumbers_cm-1": "129 155 239 374 416 611", "to_the_nearest_spectators_Å": ["O1–O(l) 2.71", "O1–O(l) 2.74", "O1–O(l) 3.06"], "structure_Å": "O1 0.00 0.00 1.36; Si2 -0.04 1.64 1.95; Mo(s) 1.39 0.59 -0.16; Mo(s) -0.32 -2.00 -0.09; Mo(s) -1.31 0.57 -0.17; Mo(s) 0.63 3.14 -0.13; Mo(s) -2.07 3.07 -0.03; O(l) -2.68 -0.30 1.08; O(l) 2.71 -0.29 1.08; O(l) 0.98 -2.89 1.12"}, "run_times": ["a search for a fragment's layers with the learned potential PET-MAD (89 atoms): 1,288 s on 16 vCPUs (AMD EPYC).", "anneals by molecular dynamics, and relaxations with a learned potential, and not DFT (76 atoms): 125 s on one shared H100.", "relaxations with a learned potential, and not DFT, 2 runs (76 to 78 atoms): 1 to 2 s each on one shared H100.", "rev-vdW-DF2 relaxation of a slab in our DFT code, 10 runs (76 to 78 atoms): 40 to 257 s each on 16 vCPUs (AMD EPYC, Intel Xeon).", "rev-vdW-DF2 single point on a slab in our DFT code, with a search for lower electronic states, 3 runs (76 to 78 atoms): 17 to 337 s each on 16 vCPUs (AMD EPYC).", "a search for a fragment's poses with the learned potential PET-MAD (66 atoms): 61 s on 16 vCPUs (AMD EPYC).", "a search for a fragment's poses among spectators with the learned potential PET-MAD (78 atoms): 216 s on 16 vCPUs (Intel Xeon).", "r²SCAN+rVV10 single point on a slab in our DFT code, with a search for lower electronic states, 2 runs (76 to 78 atoms): 117 to 767 s each on 16 vCPUs (AMD EPYC, Intel Xeon).", "optB88-vdW single point on a slab in our DFT code, with a search for lower electronic states, 2 runs (76 to 78 atoms): 35 to 166 s each on 16 vCPUs (AMD EPYC, Intel Xeon).", "RPBE single point on a slab in our DFT code, with a search for lower electronic states, 2 runs (76 to 78 atoms): 31 to 194 s each on 16 vCPUs (AMD EPYC, Intel Xeon).", "rev-vdW-DF2 force constants of an adsorbate by finite differences in our DFT code (78 atoms): 176 s on 16 vCPUs (AMD EPYC)."]}